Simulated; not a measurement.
{"film": "HfN", "face": "HfN(100)", "precursor": "Hf(CH3O)(MeCp)2(CH3)", "co_reactants": ["(CH3)3CNH2"], "abbreviations": {"MeCpH": "1-methylcyclopentadiene, C6H8", "MeCp": "methylcyclopentadienyl, C6H7"}, "about": "A calculated cycle of thermal atomic layer deposition (ALD), in growth on one face of the film itself, so it says nothing of nucleation on another material. Its values are calculated, and use a measurement only where they say so. The precursor and the process may never have been tried, and volatility wasn't calculated. * marks an adsorbed species, (g) a gas and (s) a solid. Formulas show which atoms are joined, and no multiple bonds.", "caveat": "In rev-vdW-DF2's tests of this slab with Cl, CO and an adatom, a finer k-mesh than the energies' moved an energy of adsorption by up to 0.02 eV (1.1%), a wider cell (where the site was the same) by 0.01 eV (0.6%), and more held layers by 0.07 eV (3.0%), where the percentages are of those energies' mean size. Its low work function can bring the program's warning of density in the vacuum, but 7.5 Å more vacuum moved the energies of NH₃, NH₂ and Br by at most 0.001 eV (0.1% of their binding). Vibrations are taken on a rigid slab, so by the reduced mass the stretch of a bond to one of its N, other than H's, can be a quarter or more too low.", "series": ["Thermal ALD on HfN(100) with (CH3)3CNH2, in which the metal's precursor changes", "Thermal ALD on HfN(100) from Hf(CH3O)(MeCp)2(CH3), in which the co-reactant changes", "Thermal ALD from Hf(CH3O)(MeCp)2(CH3) and (CH3)3CNH2, in which the film or its face changes"], "conditions": "Hf(CH3O)(MeCp)2(CH3) at 10 Pa for 2 s, then (CH3)3CNH2 at 100 Pa for 10 s, each followed by 5 s in vacuum.", "method": {"slab": "The slab was cut from the crystal at rev-vdW-DF2's lattice (a = 4.529 Å), and is 6.9 Å thick, with its lowest 50% of atoms held and Hf and N outermost. In rev-vdW-DF2 it had the lowest surface energy of 6 endings with the film's own formula, of 6 low-index faces that aren't polar, each in its smallest cell.", "dft": "Plane-wave PAW DFT in our DFT code. Each adsorbed fragment and each step was calculated alone on a slab about 11 to 14 Å wide. Learned potentials proposed poses and paths, and rev-vdW-DF2 gave the structures and the adsorbates' harmonic vibrations. r²SCAN+rVV10, optB88-vdW and RPBE are single points on those. optB88-vdW is close kin to rev-vdW-DF2, so their agreement shows little. RPBE has no dispersion, and can leave a molecule unbound on those structures, which acts as a false barrier to its landing, so its kinetics means little for bulky precursors.", "network": "The steps were listed by rule: the loss of each ligand, the scissions of small fragments, chosen transfers of H and of ligands, and the ways to volatile products. A step outside that list may be faster. A metal complex or silane that any of our cycles doses is taken only in the pose in which it lands, even where a step makes it on the face. Some have a form that is lower by 0.2 to about 2 eV, so such a step can be far too slow. A larger ligand breaks down only by the one or two routes that a rough search with the learned potential PET-MAD found easiest, and takes H in one order. That choice matters: for one Ru precursor, adding other cycles' carbon fragments cut the growth 7 to 600 times, and the precursor's own deposition thousands of times. On a nitride the metal can also take one NH3, or a fragment of it, which may have fewer H as ligands leave. It keeps that while its other ligands leave in one assumed order. The metal and its N then join a nitride as at a kink, bare or with one adsorbed O, or in the further run with one halogen, and nitrides can grow in every run. No N bridges two adsorbed metal atoms, and the slab's own N can be bonded to, but leaves only by way of the solid. An amine or a hydrazine gives the metal N only by breaking on the face. For crowding, species with only N, H and the metal count as a co-reactant's, whichever reactant brought their N.", "rates": "Harmonic transition-state theory, on the adsorbates' own modes less a saddle's lowest, with those under 50 cm⁻¹ raised to that, and ideal gases with their full entropy. There's no tunnelling, and equivalent paths count once. Diffusion and a molecule's landing in its adsorbed state are assumed to have no barrier. An atom joins or leaves a solid, with no barrier, as a bare adatom. On a flat face a lone one usually lies well above the solid, so the last ligand may leave more easily at a real step or island. A metal atom can also do so with one of the face's O, as at a kink, and in a further run with one halogen. Either can give etching, which may or may not be real. Where DFT's layers of a compound film's own elements, or of Al or Zn, gather into islands, atoms also pass straight between those and the solids, which can speed etching as well as growth, though a step's values are a lone adatom's. Other atoms first have to leave theirs.", "simulation": "Our own mean-field rate equations, with 15 sites a nm² and nothing fitted to measurements, ran from the clean face for up to 100 cycles. Residues can go on building up for thousands, so even a growth that isn't marked as still changing may later fall, or stop. By-products never return, one with a metal, Si or B but no C or H leaves no faster than its vapour pressure in that functional allows (where it isn't also a reactant, and the calculated solids and 100 Pa of O2 can make it up; RPBE's is often many powers of ten above the others', and can give false etching), and the face keeps its structure. In a cycle, residues stay on top and block the face, and a solid that their chemical potentials favour is only noted. The precursor was also run by itself, on the steps that all its cycles on this face share, and once more with its metal's carbides, nitrides, oxides and phosphides free to grow and one atomic layer of the film within reach. Any carbon of its own can also become graphite, with no barrier, in a third such run, and in no other. In those three its own O, and its N except on a nitride, are crowded as its other fragments are. No other solid has a surface of its own, so the model can miss the growth of an oxide that ends a real window. The cycles ended sooner only where they repeated exactly, or were very slow to integrate. Any others are marked as still changing if their deposit varied by over 5% plus 0.005 atoms a nm² in the last 30, unless they swing. A swing's mean can depend on the time steps. The metal and each calculated compound of the film's two elements can grow, with no barrier to nucleation or to mixing, though a bare metal atom reaches a compound only through its pure solid, and one atomic layer of the earlier film can react in each cycle, or in the whole of a reactant's run by itself. Many windows rest on that depth. Bare foreign adatoms that are under 1e-20 a site name no solid, unless the face also holds islands of them, or bare carbon chains.", "crowding": "A fragment's binding weakens as in DFT's layers of it, or of one with the same two or more atoms other than H, and steeply beyond the densest, which a small cell can make too sharp for a large ligand. Any other, and NH3, is raised by the layer's spreading pressure times its van der Waals footprint, and if it's volatile by at most its binding. Any attraction in DFT's layers is left out, unless single atoms gather into islands. A gas with a calculated vapour pressure counts as volatile above 1e-4 Pa, a sharp switch that can itself start or stop the growth. Only this cycle's own layers lend their curves, so another cycle on this face may crowd the same fragment differently. A molecule that may lie on top of the layer takes almost no room, so one that evaporates slowly can pile up past a layer. A metal complex's saddle is raised as its reactants are, and any other by the mean of its two sides. There are no hydrogen bonds between unlike species, so NH3 and H2O are hindered too much. In 5678 of our rev-vdW-DF2 calculations of a fragment or a saddle in a layer of another, made after this rule was chosen, the mean rise was 0.52 eV, and 0.80 eV by this rule, whose mean error was 0.50 eV (77% of the rises' mean size). 40% of those layers were of O, CO, Cl or F, and 75% on pure metals. A full layer can jam, since a step's products need their whole size in it, which can give a false lack of growth. Growth can be very sensitive to those sizes: making one residue 7% smaller cut one cycle's a hundredfold, and giving fragments that differ only in H their own sizes, in place of one, moved some onsets by over 200 K, in several functionals alike. The model also assumes that H crowds only H, that bare metal atoms crowd only each other, that a co-reactant's own O, N, halogen, Si, B, Al or Zn species crowd only each other (but for O beside a halide or oxide precursor), and that all the rest crowd each other. In DFT's layers those groups do crowd each other. The assumption stands in for a real layer's defects and for reactions on top of it, so the groups' amounts can add up to more than a real face holds. One further run has a single group. Where a layer was calculated in two cells, and its lone fragment binds more strongly in the wider one than in the narrower, that gain is left out, as is any smaller repulsion."}, "checks_against_measurements": ["This model missed our pass mark against published processes (70% of each outcome right, and temperatures within 50 K, better than guessing their median and 75% in order). So did an earlier version, whose cases guided its changes. It ran at its own doses, on flat faces, and is fitted to no case, but wasn't built blind to any. Growth counted, self-limited or not, at any temperature that the paper tried, unless one foreign solid stayed favoured. The figures are rev-vdW-DF2's. Its new cases are too few for a pass. Of 6 processes that grew the metal, it grew it in 3, but all of those are just old cases with one more dose. In 6 that grew an oxide or a nitride, it grew no metal, but nothing else either. For 7 precursors, its temperatures of decomposition were a mean 219 K from the published ones (42% of the absolute temperature; +162 K with its sign), or 120 K (23%; +40 K) if their carbon can become graphite, against 85 K for guessing their median. Many of the published ones are only upper bounds, and one is disputed. On the old cases, which are no test of the changes, it grew the metal in 19 of the 24 that did (RPBE in 4, and rev-vdW-DF2 in 2 if every adsorbate crowds every other), and wrongly in 3 of the 11 that didn't. It was off by 78 K (16%; +58 K) in 18 lowest reported temperatures of growth, against 47 K for guessing, and by 267 K (50%; +255 K) in 8 of decomposition, or 126 K (24%; +37 K) with graphite, against 86 K. Temperatures outside 50 to 650 °C count as those ends, and without graphite 9 of the 15 precursors didn't decompose below 650 °C. Most of the processes that grew the metal burn the ligands of Ru, Rh or Ir, and none confirms the model's growth from a chloride, or of a silicide or an aluminide.", "The model also missed our pass mark on published processes for Co, Cu, Ni, Pt, W and four nitrides, with no silicide or aluminide among them. They were listed beforehand, but the model was then changed after runs on closely related cycles, and a few weren't calculated. In rev-vdW-DF2 it grew the metal in 13 of 15 that did (7 if every adsorbate crowds every other, and 4 in RPBE), though two of those were only a Cu precursor's own decomposition. The count stayed at 13 until more of nitrogen's steps were added, which made it 14, but that came after these results had been seen, so the gain is no test. It grew the metal in just 2 of 12 more that had been set aside as poorer tests. It grew a conducting nitride in 2 of 10 that did, and only from 450 °C. Of 28 that gave an oxide, another nitride or nothing, it wrongly grew the conductor in 11 (4 with that crowding), and nothing in 14. With O₂ or O₃ as the only co-reactant, all 12 processes of Co, Cu, Ni and W really gave oxides, but it gave the metal in 7. It was off by a mean 122 K (23% of the absolute temperature; +89 K with its sign) in 11 lowest reported temperatures of growth, most of all on the nitrides, against 79 K for guessing their median. In 11 temperatures of decomposition, many only bounds and none on Cu or Ni, it was off by 264 K (51%; +264 K), or 135 K (26%; +84 K) with graphite, against 66 K. Those figures count as 650 °C the 2 that didn't grow below that, and the 7 that didn't decompose (1 with graphite).", "Against the tabulated enthalpies of 26 whole reactions of 12 precursors (halides, carbonyls and RuO₄), for each molecule of precursor, the mean absolute error was 1.57 eV (47% of the mean size) in rev-vdW-DF2, 1.59 (47%) in r²SCAN+rVV10, 1.94 (57%) in optB88-vdW and 1.76 (52%) in RPBE. Every one was too far uphill in every method, so the methods' spread doesn't show this error. VASP repeated three of them in all but RPBE, and was a further 0.05 to 0.36 eV uphill (2% to 13% of the error). In rev-vdW-DF2, 93 differences between them of over 0.3 eV (5.1 on average) were 15% off, and 95% had the right sign. So rev-vdW-DF2 missed our pass mark (0.5 eV and 15%). For 3 that burn two precursors' ligands, the mean absolute error was 5.53 eV (8.9% of the mean size) in rev-vdW-DF2, 4.46 (7.1%) in r²SCAN+rVV10, 5.67 (9.1%) in optB88-vdW and 4.88 (7.8%) in RPBE. So rev-vdW-DF2 missed our pass mark (the same).", "Against 15 barriers of small molecules on Ru, Rh, Ir and NiAl, derived from measurements (three are those of functionals that match molecular beams, one of them RPBE), the mean absolute error was 0.41 eV (46% of the mean size) in rev-vdW-DF2, 0.50 (55%) in r²SCAN+rVV10, 0.35 (39%) in optB88-vdW and 0.16 (18%) in RPBE. On average rev-vdW-DF2 put the 7 from the gas 0.56 eV (77%) too low, the 5 splittings on the surface 0.29 eV (31%) too low and the 3 recombinations 0.28 eV (22%) too high. In rev-vdW-DF2, 29 differences between them of over 0.2 eV (0.87 on average) were 58% off, and 86% had the right sign. So rev-vdW-DF2 missed our pass mark (0.2 eV and 25%, with differences under 50% off and 85% right in sign). RPBE met it. Trends between faces are barely tested. No measured case had a halogen, a precursor or a large ligand, or was on Mo or a silicide.", "Against 9 binding energies of H, O and small molecules on Ru, Rh and Ir, derived from measurements, the mean absolute error was 0.33 eV (29% of the mean size) in rev-vdW-DF2, 0.49 (43%) in r²SCAN+rVV10, 0.33 (29%) in optB88-vdW and 0.29 (25%) in RPBE. In rev-vdW-DF2, all of them were too strong. RPBE's error is mostly that of NH₃ and two alkanes, which it binds too weakly or not at all. In rev-vdW-DF2, 7 differences between them of over 0.2 eV (0.61 on average) were 25% off, and 100% had the right sign. So rev-vdW-DF2 missed our pass mark (0.2 eV and 25%, with differences under 50% off and 85% right in sign). Trends between faces are barely tested. No measured case had a halogen, a precursor or a large ligand, or was on Mo or a compound."], "this_network": {"fragments": 133, "steps": {"with a saddle": 231, "with no saddle on their lowest proposed path": 3, "with an estimated top": 17, "left out for want of a value": 1}, "layers": 18, "left_out": ["Hf(CH3O)(MeCp)2(CH3)* + H* → Hf(CH3O)(MeCp)(CH3)* + MeCpH*"]}, "how_steps_are_given": "Each functional's list is the reaction energy and the barrier (electronic, in eV), and log10 of the rate constant per second at 200, 300 and 400 °C. All are for the bare face, and count from reactants that lie apart, so crowding changes them. A rate is the constant times each reactant's coverage, and a landing's is for one site at its dose's pressure. The bonds and the prefactor are rev-vdW-DF2's, and the prefactor goes with the electronic barrier at 300 °C. The lists of fastest steps rank only scissions, chosen transfers and desorption, and not additions or most other reverse steps, which may be faster.", "cycle": {"simulation": "rev-vdW-DF2's at 325 °C", "outcome": "unlimited growth, off the film's composition, with solid C favoured", "its last cycle's balance for each Hf atom, to two figures, without traces but with side reactions, which an endless supply of gas can make huge": "Hf(CH3O)(MeCp)2(CH3)(g) + 6 (CH3)3CNH2(g) → 0.059 HfN(s) + 0.94 Hf(s) + 2 cyclo[C(CH2)CHCHCHCH](g) + 0.064 CH3C(CH2)CH3(g) + 5.9 CH3C(CH3)NH(g) + 3.4 C2H4(g) + CO(g) + 9 H2(g) + 0.22 CH3(g)", "doubt": "For its gases to leave at 325 °C, the model's crowding has to weaken their binding: cyclo[C(CH2)CHCHCHCH]'s by at least 1.0 eV. On a real face they may stay, or react in another way.", "route": "One closed route along that cycle's net flows, for one unit of Hf. Others run beside it, so its net reaction needn't be the balance. On balance this route takes up no (CH3)3CNH2.", "net": {"reaction": "Hf(CH3O)(MeCp)2(CH3)(g) → Hf(s) + 2 cyclo[C(CH2)CHCHCHCH](g) + 1/2 C2H4(g) + CO(g) + 3 H2(g)", "electronic energy, and free energy at 200, 300 and 400 °C with each gas at 1 bar, in eV": {"rev-vdW-DF2": [8.32, 3.86, 3.1, 2.33], "r²SCAN+rVV10": [9.26, 4.8, 4.04, 3.27], "optB88-vdW": [8.3, 3.84, 3.08, 2.31], "RPBE": [7.12, 2.66, 1.89, 1.13]}, "agreement": "The functionals agree on the sign at 300 °C, where they differ by up to 2.15 eV, or 71% of its mean size."}, "doses": [{"dose": "Hf(CH3O)(MeCp)2(CH3)", "sum": "Hf(CH3O)(MeCp)2(CH3)(g) → Hf(s) + 2 cyclo[C(CH2)CHCHCHCH](g) + 1/2 C2H4(g) + CO(g) + 3 H2(g)", "steps": [{"step": "Hf(CH3O)(MeCp)2(CH3)(g) → Hf(CH3O)(MeCp)2(CH3)*", "rev-vdW-DF2": [-2.26, 0.0, 3.6, 3.6, 3.5], "r²SCAN+rVV10": [-2.85, 0.0, 3.6, 3.6, 3.5], "optB88-vdW": [-2.52, 0.0, 3.6, 3.6, 3.5], "RPBE": [0.3, 0.3, -6.2, -5.6, -5.1]}, {"step": "Hf(CH3O)(MeCp)2(CH3)* → Hf(CH3O)(MeCp)(CH3)* + (MeCp)*", "note": "Its top isn't a converged saddle, but is held where a learned potential's was.", "rev-vdW-DF2": [-0.88, 0.37, 9.2, 9.9, 10.4], "r²SCAN+rVV10": [-0.96, 0.3, 9.9, 10.5, 10.9], "optB88-vdW": [-0.91, 0.3, 9.9, 10.5, 10.9], "RPBE": [-0.95, 0.24, 10.5, 11.0, 11.3], "log10_prefactor": 13.1}, {"step": "Hf(CH3O)(MeCp)(CH3)* → Hf(MeCp)(CH3)* + CH3O*", "rev-vdW-DF2": [0.51, 1.2, 0.4, 2.5, 4.1], "r²SCAN+rVV10": [0.42, 1.16, 0.9, 3.0, 4.4], "optB88-vdW": [0.48, 1.15, 0.9, 3.0, 4.4], "RPBE": [0.13, 1.12, 1.3, 3.3, 4.7], "bonds_at_the_saddle": "Hf–O 3.34 Å", "log10_prefactor": 13.1}, {"step": "Hf(MeCp)(CH3)* → Hf(MeCp)* + CH3*", "rev-vdW-DF2": [0.82, 1.27, -1.0, 1.4, 3.1], "r²SCAN+rVV10": [0.68, 1.18, -0.1, 2.1, 3.7], "optB88-vdW": [0.71, 1.18, -0.1, 2.2, 3.7], "RPBE": [0.25, 0.99, 2.0, 3.9, 5.2], "bonds_at_the_saddle": "Hf–C 3.88 Å", "log10_prefactor": 12.5}, {"step": "Hf(MeCp)* → Hf(cyclo[C(CH2)CHCHCHCH])* + H*", "rev-vdW-DF2": [-0.35, 0.79, 5.7, 6.9, 7.8], "r²SCAN+rVV10": [-0.5, 0.92, 4.3, 5.7, 6.8], "optB88-vdW": [-0.42, 0.84, 5.1, 6.4, 7.4], "RPBE": [-0.13, 0.98, 3.7, 5.2, 6.3], "bonds_at_the_saddle": "C–H 1.44 Å", "log10_prefactor": 13.8}, {"step": "Hf(cyclo[C(CH2)CHCHCHCH])* → Hf* + cyclo[C(CH2)CHCHCHCH]*", "note": "Its top is the highest of several saddles.", "rev-vdW-DF2": [1.19, 1.75, -5.2, -2.0, 0.2], "r²SCAN+rVV10": [1.0, 1.62, -3.8, -0.9, 1.1], "optB88-vdW": [0.99, 1.56, -3.2, -0.4, 1.6], "RPBE": [1.6, 2.13, -9.2, -5.4, -2.7], "bonds_at_the_saddle": "Hf–C 3.29 Å", "log10_prefactor": 13.4}, {"step": "(MeCp)* → cyclo[C(CH2)CHCHCHCH]* + H*", "rev-vdW-DF2": [-0.34, 1.12, 2.0, 3.8, 5.0], "r²SCAN+rVV10": [-0.68, 1.06, 2.6, 4.3, 5.5], "optB88-vdW": [-0.49, 1.11, 2.1, 3.9, 5.1], "RPBE": [-0.34, 1.29, 0.1, 2.2, 3.7], "bonds_at_the_saddle": "C–H 1.63 Å", "log10_prefactor": 13.6}, {"step": "cyclo[C(CH2)CHCHCHCH]* → cyclo[C(CH2)CHCHCHCH](g)", "times": "2", "rev-vdW-DF2": [3.27, 3.27, -17.0, -11.0, -6.8], "r²SCAN+rVV10": [3.9, 3.9, -23.7, -16.5, -11.5], "optB88-vdW": [3.44, 3.44, -18.8, -12.5, -8.1], "RPBE": [1.99, 1.99, -3.4, 0.2, 2.7], "log10_prefactor": 17.7}, {"step": "CH3O* → HCHO* + H*", "rev-vdW-DF2": [0.35, 1.43, -1.6, 0.7, 2.4], "r²SCAN+rVV10": [0.05, 1.44, -1.8, 0.6, 2.3], "optB88-vdW": [0.2, 1.39, -1.2, 1.1, 2.7], "RPBE": [0.39, 1.52, -2.6, -0.1, 1.7], "bonds_at_the_saddle": "C–H 2.52 Å", "log10_prefactor": 13.3}, {"step": "HCHO* → HCO* + H*", "rev-vdW-DF2": [0.58, 1.06, 3.2, 4.9, 6.1], "r²SCAN+rVV10": [0.58, 1.13, 2.4, 4.3, 5.6], "optB88-vdW": [0.52, 1.06, 3.2, 4.9, 6.1], "RPBE": [0.57, 1.15, 2.2, 4.1, 5.5], "bonds_at_the_saddle": "C–H 1.77 Å", "log10_prefactor": 14.2}, {"step": "HCO* → CO* + H*", "note": "Its lowest proposed path had no saddle. Any further barrier is the height of a pose on that path over the lowest one.", "rev-vdW-DF2": [0.32, 0.78, 6.6, 8.0, 9.0], "r²SCAN+rVV10": [0.34, 0.88, 5.6, 7.2, 8.3], "optB88-vdW": [0.28, 0.82, 6.2, 7.6, 8.7], "RPBE": [0.1, 0.64, 8.1, 9.3, 10.1], "log10_prefactor": 14.9}, {"step": "CO* → CO(g)", "rev-vdW-DF2": [1.16, 1.16, 3.6, 5.6, 7.0], "r²SCAN+rVV10": [1.28, 1.28, 2.3, 4.5, 6.0], "optB88-vdW": [1.21, 1.21, 3.0, 5.1, 6.5], "RPBE": [0.84, 0.84, 7.0, 8.4, 9.4], "log10_prefactor": 15.8}, {"step": "CH3* → CH2* + H*", "rev-vdW-DF2": [0.74, 1.55, -3.0, -0.3, 1.5], "r²SCAN+rVV10": [0.5, 1.54, -2.9, -0.3, 1.6], "optB88-vdW": [0.63, 1.49, -2.4, 0.1, 1.9], "RPBE": [0.82, 1.69, -4.5, -1.6, 0.5], "bonds_at_the_saddle": "C–H 1.92 Å", "log10_prefactor": 13.3}, {"step": "2 CH2* → C2H4*", "times": "1/2", "rev-vdW-DF2": [-0.79, 0.81, 4.5, 6.1, 7.1], "r²SCAN+rVV10": [-0.55, 1.11, 1.4, 3.5, 4.9], "optB88-vdW": [-0.7, 0.87, 3.9, 5.6, 6.7], "RPBE": [-0.85, 0.92, 3.4, 5.1, 6.3], "bonds_at_the_saddle": "C–C 2.32 Å", "log10_prefactor": 13.2}, {"step": "C2H4* → C2H4(g)", "times": "1/2", "rev-vdW-DF2": [0.98, 0.98, 5.9, 7.7, 8.9], "r²SCAN+rVV10": [1.46, 1.46, 0.8, 3.5, 5.3], "optB88-vdW": [1.14, 1.14, 4.2, 6.3, 7.7], "RPBE": [0.53, 0.53, 10.7, 11.7, 12.3], "log10_prefactor": 16.3}, {"step": "2 H* → H2*", "times": "3", "rev-vdW-DF2": [0.57, 1.15, 0.9, 3.0, 4.5], "r²SCAN+rVV10": [0.92, 1.37, -1.5, 1.1, 2.9], "optB88-vdW": [0.73, 1.28, -0.5, 1.8, 3.5], "RPBE": [0.76, 1.35, -1.2, 1.3, 3.0], "bonds_at_the_saddle": "H–H 1.17 Å", "log10_prefactor": 13.1}, {"step": "H2* → H2(g)", "times": "3", "rev-vdW-DF2": [0.15, 0.15, 12.4, 12.5, 12.6], "r²SCAN+rVV10": [0.22, 0.22, 11.7, 11.9, 12.1], "optB88-vdW": [12.3, 12.5, 12.5], "RPBE": [-0.05, 0.0, 13.0, 13.1, 13.1], "log10_prefactor": 13.9}, {"step": "Hf* → Hf(s)", "reaction_energy_eV": {"rev-vdW-DF2": -2.29, "r²SCAN+rVV10": -2.27, "optB88-vdW": -2.17, "RPBE": -2.42}}]}]}, "competing_reactions": {"fastest_steps_of_each_reactant_and_ligand": {"Hf(CH3O)(MeCp)2(CH3)*": [{"step": "Hf(CH3O)(MeCp)2(CH3)* → Hf(CH3O)(MeCp)(CH3)* + (MeCp)*", "values": "as above"}, {"step": "Hf(CH3O)(MeCp)2(CH3)* → Hf(CH3O)(MeCp)2* + CH3*", "note": "Its top is the highest of several saddles.", "rev-vdW-DF2": [0.79, 3.4, 4.9, 6.0], "r²SCAN+rVV10": [-0.28, 0.76, 3.7, 5.2, 6.2], "optB88-vdW": [-0.18, 0.78, 3.5, 5.0, 6.1], "RPBE": [-0.3, 0.96, 1.6, 3.4, 4.7], "bonds_at_the_saddle": "Hf–C 4.08 Å", "log10_prefactor": 11.9}, {"step": "Hf(CH3O)(MeCp)2(CH3)* → Hf(CH3O)(MeCp)2(CH2)* + H*", "rev-vdW-DF2": [0.09, 1.1, 2.5, 4.3, 5.6], "r²SCAN+rVV10": [-0.13, 1.1, 2.5, 4.3, 5.6], "optB88-vdW": [-0.06, 1.07, 2.8, 4.6, 5.8], "RPBE": [-0.2, 1.16, 1.9, 3.8, 5.1], "bonds_at_the_saddle": "C–H 1.75 Å", "log10_prefactor": 14.0}, {"step": "Hf(CH3O)(MeCp)2(CH3)* → Hf(CH3O)(MeCp)2(CH3)(g)", "rev-vdW-DF2": [2.26, 2.26, -4.4, -0.2, 2.7], "r²SCAN+rVV10": [2.85, 2.85, -10.6, -5.3, -1.7], "optB88-vdW": [2.52, 2.52, -7.1, -2.5, 0.8], "RPBE": [-0.3, 0.0, 13.0, 13.1, 13.1], "log10_prefactor": 19.7}], "(CH3)3CNH2*": [{"step": "(CH3)3CNH2* → (CH3)3CNH2(g)", "rev-vdW-DF2": [1.27, 1.27, 4.2, 6.4, 7.9], "r²SCAN+rVV10": [1.45, 1.45, 2.3, 4.8, 6.5], "optB88-vdW": [1.4, 1.4, 2.9, 5.3, 6.9], "RPBE": [0.29, 0.29, 13.0, 13.1, 13.1], "log10_prefactor": 17.6}, {"step": "(CH3)3CNH2* → (CH3)3CNH* + H*", "rev-vdW-DF2": [-0.41, 0.98, 3.6, 5.2, 6.3], "r²SCAN+rVV10": [-0.73, 0.95, 4.0, 5.4, 6.5], "optB88-vdW": [-0.58, 1.03, 3.1, 4.8, 5.9], "RPBE": [-0.6, 1.08, 2.6, 4.3, 5.5], "bonds_at_the_saddle": "N–H 1.47 Å", "log10_prefactor": 13.8}, {"step": "(CH3)3CNH2* → CH3C(CH3)CH3* + NH2*", "rev-vdW-DF2": [-0.75, 1.32, 1.0, 3.2, 4.7], "r²SCAN+rVV10": [-1.1, 1.2, 2.2, 4.2, 5.6], "optB88-vdW": [-0.92, 1.23, 1.9, 3.9, 5.4], "RPBE": [-0.69, 1.32, 0.9, 3.1, 4.7], "bonds_at_the_saddle": "C–N 2.26 Å", "log10_prefactor": 14.8}], "CH3*": [{"step": "CH3* → CH2* + H*", "values": "as above"}, {"step": "CH3* → CH3(g)", "rev-vdW-DF2": [2.48, 2.48, -10.1, -5.7, -2.7], "r²SCAN+rVV10": [2.57, 2.57, -11.0, -6.5, -3.3], "optB88-vdW": [2.55, 2.55, -10.9, -6.4, -3.2], "RPBE": [2.18, 2.18, -6.9, -3.1, -0.4], "log10_prefactor": 16.1}], "(MeCp)*": [{"step": "(MeCp)* → cyclo[C(CH2)CHCHCHCH]* + H*", "values": "as above"}], "CH3O*": [{"step": "CH3O* → HCHO* + H*", "values": "as above"}, {"step": "CH3O* → CH3* + O*", "rev-vdW-DF2": [-0.44, 1.99, -8.1, -4.5, -2.0], "r²SCAN+rVV10": [-0.76, 2.04, -8.6, -5.0, -2.4], "optB88-vdW": [-0.63, 1.93, -7.4, -4.0, -1.6], "RPBE": [-0.71, 2.11, -9.4, -5.6, -3.0], "bonds_at_the_saddle": "C–O 1.96 Å", "log10_prefactor": 13.0}]}, "the_precursor_alone": {"about": "One dose and purge of the precursor on the clean face at 400 °C, in rev-vdW-DF2's simulation.", "gases_given_off_less_taken_up_per_nm2": {"H2(g)": 8.9, "cyclo[C(CH2)CHCHCHCH](g)": 3.5, "Hf(CH3O)(MeCp)2(CH3)(g)": -3.0, "CO(g)": 3.0, "C2H4(g)": 1.3, "CH3(g)": 0.39, "CH4(g)": 0.033}, "left_on_each_nm2": {"Hf*": 2.9, "cyclo[C(CH2)CHCHCHCH]*": 2.5}, "one_of_its_routes": "Hf(CH3O)(MeCp)2(CH3)(g) → Hf* + 2 cyclo[C(CH2)CHCHCHCH](g) + 1/2 C2H4(g) + CO(g) + 3 H2(g)", "steps": [{"step": "Hf(CH3O)(MeCp)2(CH3)(g) → Hf(CH3O)(MeCp)2(CH3)*", "values": "as above"}, {"step": "Hf(CH3O)(MeCp)2(CH3)* → Hf(CH3O)(MeCp)(CH3)* + (MeCp)*", "values": "as above"}, {"step": "Hf(CH3O)(MeCp)(CH3)* → Hf(MeCp)(CH3)* + CH3O*", "values": "as above"}, {"step": "Hf(MeCp)(CH3)* → Hf(MeCp)* + CH3*", "values": "as above"}, {"step": "Hf(MeCp)* → Hf(cyclo[C(CH2)CHCHCHCH])* + H*", "values": "as above"}, {"step": "Hf(cyclo[C(CH2)CHCHCHCH])* → Hf* + cyclo[C(CH2)CHCHCHCH]*", "values": "as above"}, {"step": "(MeCp)* → cyclo[C(CH2)CHCHCHCH]* + H*", "values": "as above"}, {"step": "cyclo[C(CH2)CHCHCHCH]* → cyclo[C(CH2)CHCHCHCH](g)", "times": "2", "values": "as above"}, {"step": "CH3O* → HCHO* + H*", "values": "as above"}, {"step": "HCHO* → HCO* + H*", "values": "as above"}, {"step": "HCO* → CO* + H*", "values": "as above"}, {"step": "CO* → CO(g)", "values": "as above"}, {"step": "CH3* → CH2* + H*", "values": "as above"}, {"step": "2 CH2* → C2H4*", "times": "1/2", "values": "as above"}, {"step": "C2H4* → C2H4(g)", "times": "1/2", "values": "as above"}, {"step": "2 H* → H2*", "times": "3", "values": "as above"}, {"step": "H2* → H2(g)", "times": "3", "values": "as above"}]}, "by_thermodynamics": {"about": "Each reactant's most favourable overall reaction by itself or with the film, whatever its rate, among the calculated solids and this network's gases, by rev-vdW-DF2's free energy at 300 °C.", "Hf(CH3O)(MeCp)2(CH3)": {"reaction": "Hf(CH3O)(MeCp)2(CH3)(g) → 1/2 HfO2(s) + 1/2 HfC(s) + 17/2 C(s) + 5 CH4(g)", "electronic energy, and free energy at 200, 300 and 400 °C with each gas at 1 bar, in eV": {"rev-vdW-DF2": [-6.5, -8.83, -9.25, -9.66], "r²SCAN+rVV10": [-6.78, -9.12, -9.54, -9.95], "optB88-vdW": [-6.64, -8.98, -9.4, -9.8], "RPBE": [-5.57, -7.91, -8.33, -8.73]}, "agreement": "The functionals agree on the sign at 300 °C, where they differ by up to 1.21 eV, or 13% of its mean size."}, "(CH3)3CNH2": {"reaction": "3 HfN(s) + (CH3)3CNH2(g) → Hf3N4(s) + 5/4 C(s) + 11/4 CH4(g)", "electronic energy, and free energy at 200, 300 and 400 °C with each gas at 1 bar, in eV": {"rev-vdW-DF2": [-1.44, -2.64, -2.84, -3.03], "r²SCAN+rVV10": [-1.83, -3.02, -3.22, -3.42], "optB88-vdW": [-1.67, -2.86, -3.06, -3.26], "RPBE": [-1.28, -2.48, -2.68, -2.87]}, "agreement": "The functionals agree on the sign at 300 °C, where they differ by up to 0.54 eV, or 18% of its mean size."}}, "decomposition_in_the_gas": {"method": "Single points in Gaussian bases in our DFT code, on PBE0-D3(BJ) structures, for the single steps that a search with the learned potential OrbMol-v2 found likeliest. Saddles have transition-state theory's rates, and bonds that break without one a ceiling, from rejoining at every collision. The rates are for 10 Pa of the vapour in 100 Pa of N2, and are forward ones alone, so less is lost where the products rejoin. Surfaces, chains and routes of several steps aren't counted, and can be far faster. Against 5 measured rates of silanes' and aluminium alkyls' eliminations at high pressure, the rates were off by a mean factor of 18.1 in ωB97M-V, 19.8 in PBE0-D3(BJ) and 86.0 in r²SCAN-D4. As free-energy barriers, in ωB97M-V, 8 differences between them of over 0.2 eV (0.68 on average) were 29% off, and 100% had the right sign. So ωB97M-V missed our pass mark (tenfold, with differences under 50% off and 85% right in sign). No transition metal's rate was checked, nor the slowing at low pressure. These rates aren't in the simulation.", "Hf(CH3O)(MeCp)2(CH3)": {"fastest_at_400_°C": "Hf(CH3O)(MeCp)2(CH3) → Hf(HCHO)(MeCp)2 + CH4", "log10 of the calculated channels' forward rate per second at 200, 300 and 400 °C": {"ωB97M-V": [-6.5, -3.2, -0.9], "PBE0-D3(BJ)": [-4.5, -1.6, 0.5], "r²SCAN-D4": [-4.0, -1.2, 0.8], "ωB97M(2)": [-5.5, -2.4, -0.2]}}, "(CH3)3CNH2": {"fastest_at_400_°C": "(CH3)3CNH2 → CH3C(CH3)NH2 + CH3", "log10 of a ceiling on the calculated channels' forward rate per second at 200, 300 and 400 °C": {"ωB97M-V": [-17.9, -11.6, -7.0], "PBE0-D3(BJ)": [-16.1, -9.9, -5.6], "r²SCAN-D4": [-13.8, -7.9, -3.9], "ωB97M(2)": [-18.6, -12.3, -7.6], "CCSD(T)": [-18.3, -11.8, -7.1]}}}}, "simulated_growth": {"about": "Simulated every 25 °C. Growth is the metal's atoms a nm² in the last cycle, and counts from 0.15. It's unlimited, as in chemical vapour deposition, if it's over 30 or if a dose of the precursor by itself still deposits over a quarter as much after 200 to 1,900 s of it, on the shared steps, which lack any traps or routes that this cycle's add. That deposit may then still be changing, by tenfold or more. What one reactant deposits otherwise is named at about that share, and etching is a net loss of the metal. Such rates assume an endless supply of gas. Self-limited growth needn't be saturated, since the cycle may clear the residues that stop a reactant by itself. A window is where growth is self-limited, the metal's share of the deposit is within 9 at.% of the film's, the precursor doesn't go on depositing with its residues, and no foreign solid is named. One is named only if it's favoured at the end of every dose (in unlimited growth, of the precursor's), among the elements and the incomplete set of compounds, nearly all binary, that were calculated. The face also has to hold over one atom a nm² of each of its foreign elements, even if only in whole ligands, so a solid may be favoured within a window too. Of several, the one that gains most for each of its atoms is named, though another may be more stable. Here a deposit with over 7 N for 6 Hf is off the film's composition too, since Hf3N4 would otherwise count as HfN. All four functionals put every checked deposition from a halide, a carbonyl or RuO4 too far uphill, by about half of its enthalpy's mean size, so a lack of growth, or etching, may be false even where they agree.", "doubt": "On a nitride the model has only some of the states through which a real cycle may run, and the metal has to lose its halogens and organic ligands before it joins the film. That can decide the outcome, so a lack of growth may be false. In rev-vdW-DF2 a deposit of another composition grows at 325 to 350 and 550 to 650 °C, which doesn't count as the film. At 325 °C the solids gain 0.059 N for each Hf. Any metal from the precursor by itself grows at this compound face's rates, though it would soon cover the face, so such growth may be false. As the precursor lands, a ligand already lets go of much of its hold on the metal, so its binding includes that, and its first barriers aren't those of the whole molecule. Whether a search finds such a form is partly chance, and can make similar precursors' binding differ by over 2 eV. The precursor's carbon has no sink in the model's main runs, so any that stays shuts the face, and limits the growth by assumption. A lack of deposition by the precursor alone, or a window's upper end, is therefore no sign that it's stable. In the other limit, if its carbon can also become graphite with no barrier, which may be too easy, the precursor alone first goes on depositing at 325 °C in rev-vdW-DF2. Only bare C atoms and chains become graphite, so any other fragments can jam the face, and delay that by over 100 K. ", "rev-vdW-DF2": {"outcomes": {"50 to 75 °C": "no growth of HfN", "100 to 300 °C": "no growth of HfN, with solid C favoured", "325 to 350 °C": "unlimited growth, off the film's composition, with solid C favoured", "375 to 525 °C": "no growth of HfN, with solid C favoured", "550 to 650 °C": "unlimited growth, off the film's composition, with solid HfC favoured"}, "°C": [100, 150, 200, 250, 300, 350, 400], "Hf in a cycle": [0, 0, 0, 0, 0.054, 0.3, 0], "N in a cycle": [0, 0, 0, 0, 0, 0.027, 0], "Hf from the precursor alone, with no sink for its carbon": [0, 0, 0, 0, 0.042, 0.46, 2.1], "Hf from the precursor alone, if its residues can form solids, and its carbon graphite, with no barrier": [0, 0, 0, 0, 0.043, 0.46, 2.1], "still_changing_in_the_last_cycle": "300 and 350 °C", "earlier_cycles_that_did_grow_where_the_last_doesn't,_if_ten_or_more": {"375 °C": 36, "400 °C": 14}, "C left in broken ligands by its first dose": [4.4, 6.5, 6.5, 7.0, 11, 16, 16], "at_300_°C_where_the_cycles_give_no_growth": {"left_on_each_nm2": {"Hf*": 5.1, "cyclo[C(CH2)CHCHCHCH]*": 1.5, "Hf(cyclo[C(CH2)CHCHCHCH])*": 0.41, "Hf(cyclo[C(CH2)CHCHCHCH])(MeCp)*": 0.37}, "most_limiting_step": "cyclo[C(CH2)CHCHCHCH]* → cyclo[C(CH2)CHCHCHCH](g), in the dose and purge of Hf(CH3O)(MeCp)2(CH3). Its barrier on the bare face is 3.27 eV. Made ten times faster both ways, it raises the growth a few cycles later from 0.058 to 0.1, the most of 21 tried that pile up no residue. Over the last 20 of 200 more cycles the mean growth is 0.12 with that haste, and 0.064 without."}}, "r²SCAN+rVV10": {"outcomes": {"50 to 75 °C": "no growth of HfN", "100 to 350 °C": "no growth of HfN, with solid C favoured", "375 to 425 °C": "unlimited growth, off the film's composition, with solid C favoured", "450 to 475 °C": "unlimited growth, with solid C favoured", "500 to 625 °C": "unlimited growth, off the film's composition, with solid HfC favoured", "650 °C": "unlimited growth, with solid HfC favoured"}, "°C": [100, 150, 200, 250, 300, 350, 400], "Hf in a cycle": [0, 0, 0, 0, 0, 0.0058, 0.25], "N in a cycle": [0, 0, 0, 0, 0, 0.0052, 0.072], "Hf from the precursor alone, with no sink for its carbon": [0, 0, 0, 0, 0, 0.069, 0.45], "Hf from the precursor alone, if its residues can form solids, and its carbon graphite, with no barrier": [0, 0, 0, 0, 0, 0.069, 0.46], "still_changing_in_the_last_cycle": "400 to 475 and 525 to 575 °C", "C left in broken ligands by its first dose": [6.4, 6.6, 6.6, 7.2, 13, 15, 16], "at_350_°C_where_the_cycles_give_no_growth": {"left_on_each_nm2": {"Hf*": 8.8, "cyclo[C(CH2)CHCHCHCH]*": 2.5, "CHCCH*": 0.17}, "most_limiting_step": "cyclo[C(CH2)CHCHCHCH]* → cyclo[C(CH2)CHCHCHCH](g), in the dose and purge of Hf(CH3O)(MeCp)2(CH3). Its barrier on the bare face is 3.90 eV. Made ten times faster both ways, it raises the growth a few cycles later from 0.0059 to 0.21, the most of 44 tried that pile up no residue. Over the last 20 of 200 more cycles the mean growth is 0.14 with that haste, and 0.078 without."}}, "optB88-vdW": {"outcomes": {"50 to 300 °C": "no growth of HfN, with solid C favoured", "325 °C": "unlimited growth, off the film's composition, with solid C favoured", "350 to 550 °C": "no growth of HfN, with solid C favoured", "575 to 650 °C": "unlimited growth, off the film's composition, with solid HfC favoured"}, "°C": [100, 150, 200, 250, 300, 350, 400], "Hf in a cycle": [0, 0, 0, 0, 0.085, 0.08, 0], "N in a cycle": [0, 0, 0, 0, 0.0088, 0.033, 0], "Hf from the precursor alone, with no sink for its carbon": [0, 0, 0, 0, 0.08, 0.74, 3.5], "Hf from the precursor alone, if its residues can form solids, and its carbon graphite, with no barrier": [0, 0, 0, 0, 0.08, 0.74, 3.5], "still_changing_in_the_last_cycle": "300 to 375 and 500 °C", "earlier_cycles_that_did_grow_where_the_last_doesn't,_if_ten_or_more": {"350 °C": 86, "375 °C": 33, "400 °C": 14}, "C left in broken ligands by its first dose": [5.1, 6.5, 6.6, 7.8, 15, 16, 15], "at_300_°C_where_the_cycles_give_no_growth": {"left_on_each_nm2": {"Hf*": 6.2, "cyclo[C(CH2)CHCHCHCH]*": 2.4, "CHCN*": 0.53}, "most_limiting_step": "None was confirmed. Making cyclo[C(CH2)CHCHCHCH]* → cyclo[C(CH2)CHCHCHCH](g) ten times faster both ways raises the growth a few cycles later from 0.086 to 0.2, the most of 33 tried that pile up no residue, but that gain fades. Over the last 20 of 200 more cycles the mean growth is 0.023 with that haste, and 0.08 without. No other step was followed so long."}}, "RPBE": {"outcomes": {"50 to 650 °C": "no growth of HfN"}, "°C": [100, 150, 200, 250, 300, 350, 400], "Hf in a cycle": [0, 0, 0, 0, 0, 0, 0], "N in a cycle": [0, 0, 0, 0, 0, 0, 0], "Hf from the precursor alone, with no sink for its carbon": [0, 0, 0, 0, 0, 0, 0], "Hf from the precursor alone, if its residues can form solids, and its carbon graphite, with no barrier": [0, 0, 0, 0, 0, 0, 0], "C left in broken ligands by its first dose": [0, 0, 0, 0, 0, 0, 0], "at_400_°C_where_the_cycles_give_no_growth": {"left_on_each_nm2": {}, "most_limiting_step": "None was confirmed. Making Hf(cyclo[C(CH2)CHCHCHCH])* → Hf* + cyclo[C(CH2)CHCHCHCH]* ten times faster both ways raises the growth a few cycles later from 3e-06 to 8.5e-06, the most of 54 tried that pile up no residue, but that gain fades. Over the last 20 of 200 more cycles the mean growth is 2.8e-06 with that haste, and 2.9e-06 without. No other step was followed so long."}}, "rev-vdW-DF2, if every adsorbate crowds every other": {"50 to 75 °C": "no growth of HfN", "100 to 325 °C": "no growth of HfN, with solid C favoured", "350 to 375 °C": "unlimited growth, off the film's composition, with solid HfC favoured", "400 to 500 °C": "unlimited growth, off the film's composition, with solid C favoured", "525 to 550 °C": "unlimited growth, off the film's composition, with solid HfC favoured", "575 to 650 °C": "unlimited growth, off the film's composition, with solid HfC favoured; the precursor by itself deposits more if its residues can form HfO2"}}, "one_simulated_cycle": {"about": "Cycle 100 of rev-vdW-DF2's simulation at 325 °C, on each nm². Only the largest amounts are given.", "doses": [{"dose": "Hf(CH3O)(MeCp)2(CH3)", "gases_given_off_less_taken_up": {"H2(g)": 0.54, "cyclo[C(CH2)CHCHCHCH](g)": 0.32, "Hf(CH3O)(MeCp)2(CH3)(g)": -0.2, "CO(g)": 0.2, "C2H4(g)": 0.1, "CH3(g)": 0.015}, "left_after_its_purge": {"Hf*": 5.6, "cyclo[C(CH2)CHCHCHCH]*": 1.7, "CHCN*": 0.87, "Hf(cyclo[C(CH2)CHCHCHCH])*": 0.32, "Hf(cyclo[C(CH2)CHCHCHCH])(MeCp)*": 0.15}, "change_in_solids": {"Hf(s)": 0.064}}, {"dose": "(CH3)3CNH2", "gases_given_off_less_taken_up": {"H2(g)": 1.2, "(CH3)3CNH2(g)": -1.2, "CH3C(CH3)NH(g)": 1.2, "C2H4(g)": 0.56, "cyclo[C(CH2)CHCHCHCH](g)": 0.082, "CH3(g)": 0.029, "CH3C(CH2)CH3(g)": 0.013}, "left_after_its_purge": {"Hf*": 5.6, "cyclo[C(CH2)CHCHCHCH]*": 1.8, "CHCN*": 0.88, "Hf(cyclo[C(CH2)CHCHCHCH])*": 0.29}, "change_in_solids": {"Hf(s)": 0.12}}], "atoms_still_piling_up_in_each_cycle": {"N": 0.0084}}, "simulated_window_up_to_400_°C": {"rev-vdW-DF2": "none", "r²SCAN+rVV10": "none", "optB88-vdW": "none", "RPBE": "none", "agreement": "No functional has one.", "rev-vdW-DF2, if every adsorbate crowds every other": "none", "rev-vdW-DF2, if the steps whose tops weren't found have no barrier": "none"}}